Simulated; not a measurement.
{"formula": "YTiSbO6", "space_group": "P312", "property": "orbital make-up of the electronic states", "method": {"name": "r²SCAN, with Löwdin's projections of the states", "program": "our DFT code", "known_error": "In our tests on 61 crystals, our DFT code and VASP agreed within 0.05 eV on a centre and 1 point on a share nine times in ten, but another choice of orbitals often changes a share by 10 to 60% of itself, and typically moves a centre by 0.1 eV, or by 0.3 for an early metal's d and 0.7 for a metal's p."}, "notes": ["Our DFT code projects the states on free atoms' orbitals, made orthogonal by Löwdin's method, and our own script averages over energy, so counts and shares are approximate.", "A shell's centre is the mean energy of the middle 80% of its filled states, over all its element's atoms, and its marks are the means around their 10% and 90% points. Its count includes its share of the bonds, so a formally empty shell has one too.", "What a shell has below the lowest energy that is counted, as in the 2s bands of N, O and F, is left out, so its count can be short.", "Energies are from the valence-band top, and states are counted down to −12 eV, or −17 for Sb 5s. A shell may have gaps between its marks, so its centre is a mean and needn't be a level. Weight in a distant band can pull a mark far out, and the centre too.", "The shares of the highest filled and the lowest empty state are means over any states that are degenerate with them. Those within 0.3 eV can differ, since a flatter band nearby can outweigh that state.", "The rest of the states lies in shells that aren't named, such as most elements' outer s, or in no orbital, as between the atoms. Most metals' empty p shells aren't projected on, so their neighbours' counts and shares take in part of that weight.", "The d shell of Y is wide enough to take in part of the neighbours' states, so its weight in the filled states can be too high.", "These states are calculated without spin–orbit coupling, which would split Sb 5p.", "The remaining notes are on the crystal's structure and ground state.", "In a wide-gap oxide of Ti, V, Nb, Ta, Mo or W, the gap in r²SCAN is typically 0 to 15% below the measured edge of absorption, by our tests."], "structure": {"cell": {"a": 5.17, "c": 4.86}, "sites": [["Y", "1a", 0, 0, 0], ["Ti", "1d", "1/3", "2/3", 0.5], ["Sb", "1f", "2/3", "1/3", 0.5], ["O", "6l", 0.002, 0.3625, 0.2784]], "relaxed_in": "r²SCAN", "starting_structure": "a calculated one, made by putting other elements into a structure from the Materials Project or the Crystallography Open Database and relaxing it with the learned potential PET-OMat"}, "values": {"filled_shells": {"Y 4d": {"electrons_per_atom": 1.0, "centre_eV": -2.51, "lower_mark_eV": -4.6, "upper_mark_eV": -0.8}, "Ti 3d": {"electrons_per_atom": 1.9, "centre_eV": -2.78, "lower_mark_eV": -4.5, "upper_mark_eV": -1.1}, "Sb 5s": {"electrons_per_atom": 0.6, "centre_eV": -7.24, "lower_mark_eV": -7.4, "upper_mark_eV": -6.3}, "Sb 5p": {"electrons_per_atom": 1.0, "centre_eV": -4.22, "lower_mark_eV": -4.6, "upper_mark_eV": -2.7}, "O 2p": {"electrons_per_atom": 5.0, "centre_eV": -1.91, "lower_mark_eV": -4.5, "upper_mark_eV": -0.3}}, "shares_within_0.3_eV_of_the_valence_band_top_percent": {"O 2p": 96, "Y 4d": 1, "Ti 3d": 1, "the rest": 1}, "shares_within_0.3_eV_of_the_conduction_band_bottom_percent": {"Ti 3d": 72, "O 2p": 12, "Sb 5s": 10, "Y 4d": 4, "the rest": 3}, "shares_of_the_highest_filled_state_percent": {"O 2p": 98, "the rest": 1}, "shares_of_the_lowest_empty_state_percent": {"Ti 3d": 71, "Sb 5s": 11, "O 2p": 6, "Y 4d": 3, "the rest": 8}}, "ground_state": {"method": "r²SCAN", "program": "our DFT code", "energy_above_hull_meV_per_atom": 20, "magnetic_order": "none"}, "run_times": {"this_property": ["Our DFT code, r²SCAN single point with density of states (9 atoms, 180 k-points, 2,028-point k-mesh for the density of states): 14 s on 16 vCPUs (AMD EPYC)."]}}